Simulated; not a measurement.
{"formula": "BaLa3Au4", "space_group": "Pm", "property": "optical response and colour of a metal", "method": {"name": "r²SCAN", "program": "dft", "known_error": "In our tests on 21 metals, its reflectance near 633 nm missed the measured one by 4 percentage points in the median, but by 19 to 28 in copper, TiN and AuAl₂, and in an earlier test by 38 in VN."}, "notes": ["The spectrum is that of independent particles, without local fields or spin–orbit coupling. The free electrons' damping isn't calculated, but taken as 0.1 eV. The transitions between bands are smeared by 0.1 eV, and their lifetimes, which would smooth peaks and dips, are left out.", "A reflectance is a flat surface's at normal incidence, and the colour is that of its mirror reflection in daylight. They and ε are means over polarisations. The film is free-standing and has that mean ε, and the sunlight is AM1.5G. The sphere is far smaller than the wavelength, and a value for a range is a mean over photon energy. The dip is the lowest clear local minimum from 390 to 750 nm, and its place is only rough.", "r²SCAN puts the filled d bands of Au too high, so any transitions from them begin too low, in a true metal by some tenths of an eV. r²SCAN misplaces the f levels of La, so the transitions from or to them are unreliable.", "The lowest plasmon is taken as the first energy at which ε₁ rises through zero with an ε₂ under 2, or under 5 if that zero is sharp. The strongest peak of energy loss can lie far higher. Over 8 eV ε₁ often grazes zero, so the plasmon can be many eV wide, and another zero could have counted. Its energy hasn't been tested against measurement."], "structure": {"cell": {"a": 6.022, "b": 4.936, "c": 7.757, "beta": 93.14}, "sites": [["Ba", "1a", 0, 0, 0], ["La", "1a", 0.2012, 0, 0.4943], ["La", "1b", 0.495, 0.5, 0.1253], ["La", "1b", 0.7025, 0.5, 0.6163], ["Au", "1a", 0.4971, 0, 0.8409], ["Au", "1a", 0.68, 0, 0.3574], ["Au", "1b", 0, 0.5, 0.2896], ["Au", "1b", 0.2116, 0.5, 0.7503]], "relaxed_in": "r²SCAN", "starting_structure": "a calculated one from the Open Quantum Materials Database"}, "values": {"unscreened_plasma_energy_of_free_electrons_eV": 2.72, "least_unscreened_plasma_energy_over_polarisations_eV": 2.61, "polarisation_of_plasmon_and_onset": "in the direction in which the crystal conducts best", "lowest_plasmon_eV": 10.81, "interband_onset_eV": null, "reflectance_percent": {"450 nm": 33, "550 nm": 55, "633 nm": 60, "650 nm": 61}, "permittivity_at_633_nm": {"ε1": -7.0, "ε2": 12}, "dip_in_reflectance": {"wavelength_nm": 420, "reflectance_percent": 29}, "interband_ε2": {"0.5 eV": 66, "0.75 eV": 45, "1 eV": 39, "1.25 eV": 30, "1.5 eV": 21, "2 eV": 11, "3 eV": 6.3, "5 eV": 6.8}, "plasmonic_quality_−ε1/ε2_at_633_nm": 0.58, "colour_CIELAB": {"L*": 79, "a*": -3, "b*": 21, "C*": 21}, "sunlight_absorbed_by_an_opaque_piece_percent": 41, "daylight_through_a_10_nm_film_percent": 42, "width_of_hyperbolic_range_eV": 0.0, "absorption_of_a_small_sphere_in_water_um2_per_um3": {"400 to 700 nm": 30, "700 to 1350 nm": 5.7}, "mean_interband_ε2_from_800_to_2500_nm": 38}, "ground_state": {"method": "r²SCAN", "program": "dft", "energy_above_hull_meV_per_atom": 36, "magnetic_order": "none"}, "notes_on_the_results": {"notes": ["The free electrons' plasma energy is 2.72 eV (2.9 along a, 2.6 along c and 2.6 along b). The plasmon is given for light polarised in the direction in which the crystal conducts best. That polarisation's ε₁ first rises through zero at 2.83 eV, but with an ε₂ of 5.7 that is too damped to count as a plasmon. The lowest zero that is sharp, or has little loss, is the plasmon at 10.81 eV.", "Up to 8 eV, the mean ε₂ of the transitions between bands has local peaks of 7.8 at 3.4 eV and 7.2 at 4.8 eV. For light polarised in the direction in which the crystal conducts best, the ε₂ of the transitions between bands is already over 1 at 0.3 eV, the lowest energy that is looked at, so no onset is given. A clear window, in which it stays under 1 just above the plasmon, is looked for only where the plasmon lies under 5 eV.", "At 633 nm, depending on the polarisation, the reflectance runs from 57 to 62%, a contrast of 5 points.", "Between 0.5 and 5 eV, a small sphere of it in water absorbs with its most prominent peak at 2.64 eV, where its cross-section for each volume is 45 μm² per μm³ and ε is −2.3 + 5.2i for the polarisation that absorbs most. By 5 eV that cross-section has risen further, to 56. The sphere's plasmon needs ε₁ near −3.5 and a small ε₂.", "From 3.22 eV to 4.16 eV, ε₁ is negative for one polarisation and positive for another, and that is the widest of several such stretches. But to count as hyperbolic it has to be larger in size than ε₂ in both, and no such range is 0.05 eV wide. Within that stretch it comes nearest at 3.96 eV, where ε is −1.3 + 4.4i nearly perpendicular to the bc plane and 1.7 + 5.6i at 9° from c."]}, "run_times": {"this_property": ["r²SCAN single point with independent-particle optics (8 atoms, 240 k-points, 120-point k-mesh for the optics, 165 bands, k·p interpolation between the k-points): 3.0 min on 4 vCPUs (AMD EPYC)."]}}